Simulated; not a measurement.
{"material": "amorphous C₈₆H₁₄ at 3.024 g/cm³", "family": "covalent amorphous films", "design": {"base": "C", "second": "H", "second_percent": 14, "third": null, "third_percent": 0, "fourth": null, "fourth_percent": 0, "packing": 95}, "nominal_atomic_percent": {"C": 86.0, "H": 14.0}, "method": "One cell of this glass, which learned potentials quenched from the melt and DFT then relaxed. One cell's values scatter about the glass's. Springs hindered gas molecules from forming while it was hot, and where there is Si they also hinder any O from bonding to C or H. The density is an input. So fast a quench leaves far more dangling bonds than a real film has, and the composition may really crystallise or unmix. VASP then calculated the cells in r²SCAN+rVV10 at one k-point, without spin. A cell counts as relaxed if no force is over 0.15 eV/Å. A learned potential proposes how the ions follow a strain or a field, and directions in which it slides are pinned. That can leave one cell's modulus a fifth too high. The moduli are Voigt's averages, an upper bound. Neighbours are counted within 0.4 Å of the sum of their covalent radii but not across four-membered rings, and their means are over the atoms other than hydrogen. The mean bond length averages each kind of bond's median, and leaves out bonds to hydrogen. The formation energy is from the elements' crystals and molecules, whose runs had their own cutoff and k-meshes, with no correction. The electrons' responses are plain r²SCAN's. The spectrum is of independent electrons on a finer mesh, with the empty bands raised by HSE06's shift. The index is at 633 nm, from ε∞ in a finite field, with that spectrum's dispersion. A defect's absorption can pull a cell's index below √ε∞.", "check_against_measurements": {"summary": "Against measurements on deposited films, at their measured densities, this method's mean error, and its root-mean-square error in a change, were: Young's modulus 15% high and 31% (9 cases, and 4 with no value); index 31% high and 76% (10 cases, and 7 with no value); dielectric constant κ 4% low and 23% (13 cases, and 1 with no value). Over amorphous materials of all sorts, they were 1% high and 2% for 50 bond lengths, and 1% high and 13% for 53 coordination numbers. The index did no better than predicting no change. No formation energy or thermal conductivity was compared.", "properties": {"Young's modulus": {"bar": "missed, with an error in a change of 31%, against a bar of 22% and 143% for predicting no change", "least_change_taken_as_resolved": "37%"}, "dielectric constant κ": {"bar": "missed, with an error in a change of 23%, against a bar of 15% and 40% for predicting no change", "least_change_taken_as_resolved": "27%"}, "mean bond length": {"bar": "missed, with an error in a change of 2.7% among films, against a bar of 2% and 22% for predicting no change", "least_change_taken_as_resolved": "4%"}, "mean coordination number": {"bar": "missed, with an error in a change of 13% (15% among films), against a bar of 10% and 69% for predicting no change", "least_change_taken_as_resolved": "17%"}}, "failed": {"refractive index": "an error in a change of 76%, against a bar of 3.5% and 18% for predicting no change"}}, "atoms_in_the_cell": {"C": 98, "H": 16}, "density_g_per_cm3": 3.024, "youngs_modulus_gpa": 690.287, "mean_coordination": 3.694, "mean_bond_length_angstrom": 1.516, "formation_energy_ev_per_atom": 0.472, "pressure_gpa": 18.362, "bulk_modulus_gpa": 369.977, "shear_modulus_gpa": 290.271, "hse06_gap_between_levels_at_gamma_ev": 0.515, "failures": ["It gave no response to a field. The electrons didn't reach self-consistency."], "structure_from_the_learned_potential": {"cubic_cell_side_angstrom": 8.685, "positions_angstrom": {"C": [[1.605, 2.054, 1.728], [6.99, 6.858, 4.18], [2.228, 0.661, 1.678], [8.212, 7.829, 4.103], [2.1, 3.385, 6.859], [7.166, 3.419, 5.65], [8.086, 0.743, 2.034], [6.594, 4.573, 3.041], [6.759, 7.694, 7.929], [0.046, 8.088, 2.525], [4.311, 8.594, 2.932], [6.342, 6.669, 6.868], [2.442, 3.026, 2.582], [4.781, 4.463, 7.636], [7.427, 4.375, 0.844], [2.718, 5.742, 6.449], [3.534, 0.92, 2.294], [3.432, 4.359, 0.01], [0.855, 7.804, 4.845], [0.01, 4.304, 1.559], [2.808, 1.287, 5.944], [4.138, 4.31, 1.387], [1.143, 0.649, 8.048], [3.367, 4.79, 3.748], [8.406, 3.123, 2.653], [5.031, 2.287, 0.182], [2.023, 5.246, 0.428], [5.936, 7.185, 5.407], [5.71, 0.946, 0.413], [6.995, 6.666, 1.666], [6.22, 7.193, 2.907], [3.206, 7.946, 8.529], [2.76, 3.086, 8.212], [2.937, 4.315, 6.037], [3.868, 7.314, 2.263], [6.531, 0.98, 1.85], [5.098, 5.446, 1.48], [0.16, 5.15, 3.833], [4.758, 6.303, 5.344], [6.246, 0.628, 4.351], [3.768, 2.278, 2.586], [4.069, 1.567, 6.683], [1.712, 8.595, 4.147], [4.083, 8.621, 4.43], [3.941, 6.515, 6.612], [8.185, 7.928, 8.212], [4.437, 5.677, 4.051], [8.171, 0.84, 6.172], [2.692, 4.078, 4.622], [6.536, 5.183, 1.653], [6.145, 2.411, 2.201], [0.197, 1.86, 2.173], [0.392, 1.963, 5.829], [7.16, 3.428, 8.607], [7.34, 5.361, 4.096], [6.293, 7.109, 0.476], [6.117, 0.41, 7.715], [4.907, 6.355, 2.751], [4.426, 4.042, 6.193], [0.991, 4.102, 0.48], [3.731, 7.911, 7.12], [1.57, 8.283, 2.658], [8.412, 3.052, 5.216], [5.834, 3.33, 7.993], [5.871, 0.023, 2.926], [7.088, 1.463, 7.109], [4.877, 2.623, 5.977], [4.866, 0.274, 6.747], [5.024, 6.435, 0.334], [6.745, 4.78, 5.363], [0.286, 8.536, 7.08], [1.736, 2.095, 6.203], [7.322, 5.6, 6.543], [0.239, 6.876, 0.251], [5.31, 8.592, 5.29], [1.513, 2.74, 0.368], [8.493, 6.79, 1.712], [0.541, 1.896, 8.362], [2.44, 6.955, 2.581], [7.683, 0.444, 4.695], [1.549, 6.44, 6.916], [5.243, 4.936, 5.291], [6.277, 2.657, 6.581], [4.805, 2.888, 1.593], [2.97, 4.477, 2.371], [6.989, 3.211, 2.823], [3.962, 7.337, 0.772], [2.007, 5.624, 1.921], [7.922, 2.275, 8.128], [0.485, 5.513, 2.347], [1.816, 3.146, 3.927], [2.141, 0.15, 0.205], [3.782, 2.016, 8.095], [2.878, 0.411, 4.836], [0.389, 3.644, 3.967], [1.28, 6.256, 8.322], [5.052, 5.954, 7.579], [0.966, 7.516, 6.267]], "H": [[1.169, 3.915, 6.978], [7.54, 4.997, 7.403], [6.065, 1.678, 4.27], [2.439, 6.648, 3.625], [0.78, 5.689, 4.541], [2.875, 8.26, 6.571], [1.759, 2.128, 4.253], [5.586, 4.442, 3.338], [4.866, 2.443, 4.92], [4.248, 2.394, 3.551], [8.098, 0.033, 0.299], [8.22, 1.182, 4.128], [3.338, 1.174, 8.59], [0.432, 4.248, 8.258], [4.888, 0.301, 0.711], [8.258, 6.007, 6.204]]}}, "structure_relaxed_by_dft": {"cubic_cell_side_angstrom": 8.685, "positions_angstrom": {"C": [[1.6, 2.048, 1.732], [6.986, 6.857, 4.179], [2.221, 0.656, 1.667], [8.213, 7.831, 4.107], [2.104, 3.386, 6.856], [7.186, 3.435, 5.678], [8.09, 0.744, 2.044], [6.594, 4.57, 3.032], [6.758, 7.699, 7.917], [0.052, 8.092, 2.519], [4.308, 8.571, 2.916], [6.352, 6.674, 6.867], [2.442, 3.014, 2.586], [4.779, 4.476, 7.642], [7.432, 4.405, 0.83], [2.728, 5.747, 6.439], [3.559, 0.906, 2.254], [3.433, 4.359, 0.006], [0.867, 7.814, 4.837], [0.007, 4.302, 1.567], [2.814, 1.286, 5.937], [4.135, 4.305, 1.387], [1.141, 0.643, 8.056], [3.357, 4.786, 3.751], [8.4, 3.132, 2.643], [5.041, 2.3, 0.17], [2.024, 5.243, 0.427], [5.938, 7.181, 5.401], [5.724, 0.946, 0.413], [6.998, 6.658, 1.675], [6.22, 7.191, 2.901], [3.18, 7.924, 8.538], [2.758, 3.074, 8.212], [2.942, 4.32, 6.039], [3.852, 7.298, 2.264], [6.532, 0.982, 1.85], [5.1, 5.446, 1.483], [0.157, 5.148, 3.83], [4.768, 6.3, 5.349], [6.241, 0.623, 4.356], [3.772, 2.273, 2.591], [4.086, 1.572, 6.673], [1.731, 8.586, 4.14], [4.081, 8.6, 4.413], [3.945, 6.525, 6.618], [8.185, 7.934, 8.199], [4.44, 5.667, 4.053], [8.159, 0.834, 6.17], [2.673, 4.086, 4.627], [6.541, 5.194, 1.653], [6.143, 2.42, 2.188], [0.19, 1.858, 2.172], [0.394, 1.951, 5.828], [7.157, 3.45, 8.615], [7.339, 5.356, 4.093], [6.298, 7.111, 0.474], [6.118, 0.405, 7.712], [4.905, 6.339, 2.755], [4.432, 4.048, 6.192], [0.987, 4.102, 0.475], [3.737, 7.914, 7.128], [1.575, 8.285, 2.656], [8.41, 3.056, 5.222], [5.83, 3.339, 8.0], [5.869, 0.024, 2.927], [7.08, 1.465, 7.115], [4.895, 2.628, 5.973], [4.876, 0.272, 6.749], [5.018, 6.456, 0.351], [6.753, 4.789, 5.366], [0.278, 8.534, 7.071], [1.738, 2.087, 6.219], [7.33, 5.612, 6.536], [0.245, 6.893, 0.255], [5.307, 8.584, 5.289], [1.509, 2.736, 0.368], [8.498, 6.792, 1.71], [0.519, 1.902, 8.36], [2.436, 6.942, 2.59], [7.678, 0.44, 4.705], [1.545, 6.444, 6.904], [5.246, 4.934, 5.287], [6.279, 2.667, 6.606], [4.794, 2.885, 1.598], [2.964, 4.468, 2.367], [6.985, 3.205, 2.834], [3.922, 7.312, 0.769], [2.003, 5.616, 1.921], [7.91, 2.273, 8.141], [0.489, 5.516, 2.345], [1.8, 3.146, 3.929], [2.093, 0.128, 0.225], [3.794, 2.01, 8.089], [2.889, 0.43, 4.825], [0.383, 3.642, 3.961], [1.276, 6.262, 8.324], [5.065, 5.961, 7.589], [0.975, 7.514, 6.262]], "H": [[1.168, 3.919, 6.972], [7.562, 5.007, 7.395], [6.071, 1.678, 4.283], [2.427, 6.63, 3.632], [0.773, 5.678, 4.555], [2.894, 8.262, 6.58], [1.754, 2.137, 4.273], [5.592, 4.433, 3.349], [4.887, 2.46, 4.91], [4.233, 2.399, 3.564], [8.098, 0.04, 0.275], [8.195, 1.182, 4.121], [3.399, 1.155, 8.579], [0.422, 4.25, 8.259], [4.868, 0.359, 0.743], [8.261, 6.016, 6.177]]}}, "run_times": ["melt and quenches on learned NEPs in LAMMPS, and an anneal on PET-MAD-S 1.6, 6 runs (113 to 114 atoms): 8,054 to 8,229 s each on 4 vCPUs (AMD EPYC).", "r²SCAN+rVV10 relaxation in VASP, 5 runs (113 to 114 atoms): 273 to 507 s each on 16 vCPUs (AMD EPYC, Intel Xeon).", "a step, with no result, 4 runs: 45 to 1,068 s each on 16 vCPUs (AMD EPYC, Intel Xeon).", "r²SCAN+rVV10 elastic constants in VASP, 5 runs (113 to 114 atoms): 437 to 1,024 s each on 16 vCPUs (AMD EPYC, Intel Xeon).", "HSE06 levels in VASP, 4 runs (113 to 114 atoms): 54 to 363 s each on 16 vCPUs (AMD EPYC, Intel Xeon).", "r²SCAN optical spectrum in VASP, 4 runs (113 to 114 atoms): 234 to 343 s each on 16 vCPUs (AMD EPYC, Intel Xeon)."]}